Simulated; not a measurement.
{"formula": "Ti2Mn2Co2GeSi", "space_group": "P-4m2", "property": "elastic stiffness", "method": {"name": "r²SCAN, from the stresses under strains of about 1% with the atoms relaxed, at 0 K", "program": "dft", "known_error": "In our tests of r²SCAN on semiconductors and insulators without moments, the bulk modulus was typically 6% from the measured one (167 crystals), and the shear modulus 4%, mostly too high (57). The strained cells have tetrahedra with Blöchl's correction."}, "notes": ["The constants are the independent ones, in Voigt's notation, with x along a and y in the plane of a and b.", "The first three moduli are a polycrystal's, as Hill's means of Reuss's and Voigt's bounds, and they give the sound speeds and the Debye temperature. The hydrostatic bulk modulus is a single crystal's, in the limit of zero pressure. The minimum conductivity is Cahill's estimate of what vibrations alone would carry in the same solid fully disordered, at high temperature, and isn't the crystal's.", "An elastically stable crystal can still have unstable vibrations.", "The remaining notes are on the crystal's structure and ground state.", "r²SCAN puts the magnetic metals Cr, Fe and Co too low in energy beside many of their compounds, so one that has been made can seem unstable, most of all where that element is among its competing phases.", "In an intermetallic compound, boride, carbide or silicide of a transition metal, the gap in r²SCAN can be too wide as well as too narrow."], "structure": {"cell": {"a": 4.045, "c": 5.727}, "sites": [["Ti", "1a", 0, 0, 0], ["Ti", "1c", 0.5, 0.5, 0.5], ["Mn", "2g", 0, 0.5, 0.2541], ["Co", "2g", 0, 0.5, 0.7451], ["Ge", "1b", 0.5, 0.5, 0], ["Si", "1d", 0, 0, 0.5]], "relaxed_in": "r²SCAN", "starting_structure": "a calculated one from the Open Quantum Materials Database"}, "values": {"bulk_modulus_GPa": 230, "shear_modulus_GPa": 144, "young_modulus_GPa": 357, "poisson_ratio": 0.24, "elastically_stable": true, "elastic_constants_GPa": {"C11": 421, "C12": 136, "C13": 134, "C33": 422, "C44": 143, "C66": 146}, "density_g_per_cm3": 7.52, "hydrostatic_bulk_modulus_GPa": 230, "bulk_modulus_bounds_GPa": [230, 230], "shear_modulus_bounds_GPa": [144, 144], "universal_anisotropy_index": 0.0, "bulk_over_shear_modulus": 1.6, "young_moduli_along_x_y_z_GPa": [355, 355, 358], "linear_compressibilities_along_x_y_z_per_TPa": [1.45, 1.45, 1.45], "longitudinal_sound_speed_km_per_s": 7.49, "transverse_sound_speed_km_per_s": 4.37, "mean_sound_speed_km_per_s": 4.85, "debye_temperature_K": 635, "minimum_lattice_thermal_conductivity_W_per_m_K": 1.8}, "ground_state": {"method": "r²SCAN", "program": "dft", "energy_above_hull_meV_per_atom": 147, "magnetic_order": "none"}, "run_times": {"this_property": ["r²SCAN relaxation in a fixed cell for the elastic constants, 4 runs (8 atoms, 3,468 k-points): from 41 s (3 steps) to 54 s (4 steps) on 16 vCPUs (AMD EPYC), summing to 3.2 min."]}}